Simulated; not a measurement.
{"series": "Hf0.5Zr0.5O2 with 2 X on cation sites and 1 uncompensated anion vacancy, in a cell of 32 formula units, stress-free", "what_changes": "the element X", "about": "These values are gathered from the members' own records, and the series may have further members that aren't given here. A pair of members is compared in the methods that have both. The methods disagree on it if two put it in opposite orders, each by more than any stated margin, and it's otherwise too close to tell if one is within that margin. Signs are counted likewise. A percentage is null where the mean size is within the margin. Agreement between methods doesn't show that they're right.", "quantities": [{"quantity": "the monoclinic (P2₁/c) phase's energy over the polar phase's, in meV per formula unit", "methods_and_checks": ["DFT, from structures that the learned potential PET-MAD proposed. Each semilocal functional has its own relaxations, and any other method is a single point on those of r²SCAN+rVV10. The nearest checks against measurements follow, for r²SCAN+rVV10. The tetragonal phase's energy over the monoclinic's at 0 K, against the heats of that change in hot HfO2 and ZrO2: 28% too high on 2 values (mark 30%); the change is 98% off. This missed our marks. Whether the dopants with which one lab found a high remanent polarisation (Y, La, Sr, Ba, Nd, Sm and Er) favour polar over monoclinic HfO2, at 6.25%, more than those with a low one (Al, Ga, In, Mg, Co and Ni): 42 of 42 pairs go the right way. This met our marks. The order within either group wasn't tested. Which way HfO2's phases move with more Y, Sr, Ba, Mg or Ce, against experiment: 5 of 6 go the right way. This met our marks. The wrong one is Mg's."], "members": [{"member": "Si", "r²SCAN+rVV10": -35.5, "r²SCAN": -49.3, "PBEsol": -51.2, "LDA": -42.0, "HSE06": -61.0}, {"member": "Ge", "r²SCAN+rVV10": -31.7, "r²SCAN": -47.3, "PBEsol": -49.3, "LDA": -38.1, "HSE06": -58.7}, {"member": "Sn", "r²SCAN+rVV10": -25.0, "r²SCAN": -40.2, "PBEsol": -41.4, "LDA": -29.9, "HSE06": -50.2}], "agreement": {"margin": 2.0, "all methods": {"on_each_member's_sign": {"agree": 3, "disagree": 0}, "on_each_pair's_order": {"agree": 2, "disagree": 0, "too_close_to_tell": 1}}, "r²SCAN against r²SCAN+rVV10": {"on_each_member's_sign": {"agree": 3, "disagree": 0}, "on_each_pair's_order": {"agree": 2, "disagree": 0, "too_close_to_tell": 1}, "mean_difference": -14.9, "mean_absolute_difference_as_percent_of_the_mean_size": 48.4, "mean_absolute_difference_in_changes_between_members_as_percent_of_their_mean_size": 17.1}, "PBEsol against r²SCAN+rVV10": {"on_each_member's_sign": {"agree": 3, "disagree": 0}, "on_each_pair's_order": {"agree": 2, "disagree": 0, "too_close_to_tell": 1}, "mean_difference": -16.6, "mean_absolute_difference_as_percent_of_the_mean_size": 53.9, "mean_absolute_difference_in_changes_between_members_as_percent_of_their_mean_size": 18.1}, "LDA against r²SCAN+rVV10": {"on_each_member's_sign": {"agree": 3, "disagree": 0}, "on_each_pair's_order": {"agree": 3, "disagree": 0}, "mean_difference": -5.93, "mean_absolute_difference_as_percent_of_the_mean_size": 19.3, "mean_absolute_difference_in_changes_between_members_as_percent_of_their_mean_size": 15.2}, "HSE06 against r²SCAN+rVV10": {"on_each_member's_sign": {"agree": 3, "disagree": 0}, "on_each_pair's_order": {"agree": 3, "disagree": 0}, "mean_difference": -25.9, "mean_absolute_difference_as_percent_of_the_mean_size": 84.3, "mean_absolute_difference_in_changes_between_members_as_percent_of_their_mean_size": 17.1}}}, {"quantity": "the tetragonal (P4₂/nmc) phase's energy over the polar phase's, in meV per formula unit", "methods_and_checks": ["DFT, from structures that the learned potential PET-MAD proposed. Each semilocal functional has its own relaxations, and any other method is a single point on those of r²SCAN+rVV10. The nearest checks against measurements follow, for r²SCAN+rVV10. The tetragonal phase's energy over the monoclinic's at 0 K, against the heats of that change in hot HfO2 and ZrO2: 28% too high on 2 values (mark 30%); the change is 98% off. This missed our marks. Whether the dopants with which one lab found a high remanent polarisation (Y, La, Sr, Ba, Nd, Sm and Er) favour polar over monoclinic HfO2, at 6.25%, more than those with a low one (Al, Ga, In, Mg, Co and Ni): 42 of 42 pairs go the right way. This met our marks. The order within either group wasn't tested. Which way HfO2's phases move with more Y, Sr, Ba, Mg or Ce, against experiment: 5 of 6 go the right way. This met our marks. The wrong one is Mg's."], "members": [{"member": "Si", "note": "Its own record lists a doubt. The cell that is listed as tetragonal is so only on average. It has distorted with the cell's own period, and only 69% of the Hf and Zr that could have eight bonds keep them. An undistorted tetragonal phase would lie higher.", "r²SCAN+rVV10": -17.4, "r²SCAN": -12.7, "PBEsol": -8.8, "LDA": -20.3, "HSE06": -12.5}, {"member": "Ge", "note": "Its own record lists a doubt. The cell that is listed as tetragonal is so only on average. It has distorted with the cell's own period, and only 69% of the Hf and Zr that could have eight bonds keep them. An undistorted tetragonal phase would lie higher.", "r²SCAN+rVV10": 1.8, "r²SCAN": 4.3, "PBEsol": 5.4, "LDA": -4.7, "HSE06": 2.6}, {"member": "Sn", "r²SCAN+rVV10": 38.0, "r²SCAN": 38.6, "PBEsol": 35.9, "LDA": 27.6, "HSE06": 35.6}], "agreement": {"margin": 2.0, "all methods": {"on_each_member's_sign": {"agree": 2, "disagree": 1}, "on_each_pair's_order": {"agree": 3, "disagree": 0}}, "r²SCAN against r²SCAN+rVV10": {"on_each_member's_sign": {"agree": 2, "disagree": 0, "too_close_to_tell": 1}, "on_each_pair's_order": {"agree": 3, "disagree": 0}, "mean_difference": 2.6, "mean_absolute_difference_as_percent_of_the_mean_size": 13.6, "mean_absolute_difference_in_changes_between_members_as_percent_of_their_mean_size": 7.4}, "PBEsol against r²SCAN+rVV10": {"on_each_member's_sign": {"agree": 2, "disagree": 0, "too_close_to_tell": 1}, "on_each_pair's_order": {"agree": 3, "disagree": 0}, "mean_difference": 3.37, "mean_absolute_difference_as_percent_of_the_mean_size": 25.0, "mean_absolute_difference_in_changes_between_members_as_percent_of_their_mean_size": 19.3}, "LDA against r²SCAN+rVV10": {"on_each_member's_sign": {"agree": 2, "disagree": 0, "too_close_to_tell": 1}, "on_each_pair's_order": {"agree": 3, "disagree": 0}, "mean_difference": -6.6, "mean_absolute_difference_as_percent_of_the_mean_size": 34.6, "mean_absolute_difference_in_changes_between_members_as_percent_of_their_mean_size": 13.5}, "HSE06 against r²SCAN+rVV10": {"on_each_member's_sign": {"agree": 2, "disagree": 0, "too_close_to_tell": 1}, "on_each_pair's_order": {"agree": 3, "disagree": 0}, "mean_difference": 1.1, "mean_absolute_difference_as_percent_of_the_mean_size": 14.2, "mean_absolute_difference_in_changes_between_members_as_percent_of_their_mean_size": 13.2}}}, {"quantity": "the polar phase's gap, in eV", "methods_and_checks": ["DFT, from structures that the learned potential PET-MAD proposed. Each semilocal functional has its own relaxations, and any other method is a single point on those of r²SCAN+rVV10. The gap counts a defect's level. The nearest checks against measurements follow. The HSE06 gap, against a film of Hf0.5Zr0.5O2: 6% too high on 1 value (mark 10%). This met our marks."], "members": [{"member": "Si", "r²SCAN+rVV10": 2.88, "r²SCAN": 2.9, "PBEsol": 2.53, "LDA": 2.45, "HSE06": 3.69}, {"member": "Ge", "r²SCAN+rVV10": 3.01, "r²SCAN": 3.05, "PBEsol": 2.51, "LDA": 2.46, "HSE06": 3.77}, {"member": "Sn", "r²SCAN+rVV10": 2.96, "r²SCAN": 2.98, "PBEsol": 2.5, "LDA": 2.49, "HSE06": 3.65}], "agreement": {"margin": 0.03, "all methods": {"on_each_member's_sign": {"agree": 3, "disagree": 0}, "on_each_pair's_order": {"agree": 0, "disagree": 1, "too_close_to_tell": 2}}, "r²SCAN against r²SCAN+rVV10": {"on_each_member's_sign": {"agree": 3, "disagree": 0}, "on_each_pair's_order": {"agree": 3, "disagree": 0}, "mean_difference": 0.0267, "mean_absolute_difference_as_percent_of_the_mean_size": 0.9, "mean_absolute_difference_in_changes_between_members_as_percent_of_their_mean_size": 15.4}, "PBEsol against r²SCAN+rVV10": {"on_each_member's_sign": {"agree": 3, "disagree": 0}, "on_each_pair's_order": {"agree": 0, "disagree": 0, "too_close_to_tell": 3}, "mean_difference": -0.437, "mean_absolute_difference_as_percent_of_the_mean_size": 14.8, "mean_absolute_difference_in_changes_between_members_as_percent_of_their_mean_size": 115.4}, "LDA against r²SCAN+rVV10": {"on_each_member's_sign": {"agree": 3, "disagree": 0}, "on_each_pair's_order": {"agree": 1, "disagree": 0, "too_close_to_tell": 2}, "mean_difference": -0.483, "mean_absolute_difference_as_percent_of_the_mean_size": 16.4, "mean_absolute_difference_in_changes_between_members_as_percent_of_their_mean_size": 92.3}, "HSE06 against r²SCAN+rVV10": {"on_each_member's_sign": {"agree": 3, "disagree": 0}, "on_each_pair's_order": {"agree": 2, "disagree": 1}, "mean_difference": 0.753, "mean_absolute_difference_as_percent_of_the_mean_size": 25.5, "mean_absolute_difference_in_changes_between_members_as_percent_of_their_mean_size": 92.3}}}, {"quantity": "the barrier to uniform reversal by the tetragonal structure, in meV per formula unit", "methods_and_checks": ["DFT, from structures that the learned potential PET-MAD proposed. Each semilocal functional has its own relaxations, and any other method is a single point on those of r²SCAN+rVV10. A barrier is its top over the starting state, so it leaves out the larger climb from any lower structure on the way. Barriers have no measured values. The nearest checks against measurements follow, for r²SCAN+rVV10. The steepest slope of a uniform reversal's energy against its polarisation, on the route where it's least, against the coercive fields along c of (111) HfO2 films with Ce, Y or Zr: 7.7 times as large on 5 values (mark 50%). This missed our marks. Films switch by nuclei and moving walls."], "members": [{"member": "Si", "note": "Its own record lists a doubt. In r²SCAN, the top of the route by the tetragonal structure didn't settle, so it has no value there. In r²SCAN the band by the tetragonal structure settled on another way than in r²SCAN+rVV10, so its top isn't counted as this route's barrier.", "r²SCAN+rVV10": 45.0, "PBEsol": 53.1, "LDA": 47.1, "HSE06": 44.9}, {"member": "Ge", "note": "Its own record lists a doubt. The free path reaches the same state as the route by the tetragonal structure over a lower top whose rows are also in step, so that band's barrier may be only an upper bound. The rest of the free path needn't be uniform, though.", "r²SCAN": 35.5, "PBEsol": 39.2, "LDA": 39.8, "HSE06": 34.1}, {"member": "Sn", "r²SCAN+rVV10": 55.7, "r²SCAN": 55.5, "PBEsol": 54.7, "LDA": 51.1, "HSE06": 50.9}]}, {"quantity": "the barrier to uniform reversal across the cation planes, in meV per formula unit", "methods_and_checks": ["DFT, from structures that the learned potential PET-MAD proposed. Each semilocal functional has its own relaxations, and any other method is a single point on those of r²SCAN+rVV10. A barrier is its top over the starting state, so it leaves out the larger climb from any lower structure on the way. Barriers have no measured values. The nearest checks against measurements follow, for r²SCAN+rVV10. The steepest slope of a uniform reversal's energy against its polarisation, on the route where it's least, against the coercive fields along c of (111) HfO2 films with Ce, Y or Zr: 7.7 times as large on 5 values (mark 50%). This missed our marks. Films switch by nuclei and moving walls."], "members": [{"member": "Si", "r²SCAN+rVV10": 185.0, "r²SCAN": 197.5, "PBEsol": 183.6, "LDA": 182.2, "HSE06": 213.1}, {"member": "Ge", "r²SCAN+rVV10": 146.2, "r²SCAN": 158.4, "PBEsol": 145.6, "LDA": 141.2, "HSE06": 176.3}, {"member": "Sn", "r²SCAN+rVV10": 139.7, "r²SCAN": 152.9, "PBEsol": 142.6, "LDA": 138.3, "HSE06": 171.0}], "agreement": {"margin": 2.0, "all methods": {"on_each_member's_sign": {"agree": 3, "disagree": 0}, "on_each_pair's_order": {"agree": 3, "disagree": 0}}, "r²SCAN against r²SCAN+rVV10": {"on_each_member's_sign": {"agree": 3, "disagree": 0}, "on_each_pair's_order": {"agree": 3, "disagree": 0}, "mean_difference": 12.6, "mean_absolute_difference_as_percent_of_the_mean_size": 8.0, "mean_absolute_difference_in_changes_between_members_as_percent_of_their_mean_size": 2.2}, "PBEsol against r²SCAN+rVV10": {"on_each_member's_sign": {"agree": 3, "disagree": 0}, "on_each_pair's_order": {"agree": 3, "disagree": 0}, "mean_difference": 0.3, "mean_absolute_difference_as_percent_of_the_mean_size": 1.0, "mean_absolute_difference_in_changes_between_members_as_percent_of_their_mean_size": 9.5}, "LDA against r²SCAN+rVV10": {"on_each_member's_sign": {"agree": 3, "disagree": 0}, "on_each_pair's_order": {"agree": 3, "disagree": 0}, "mean_difference": -3.07, "mean_absolute_difference_as_percent_of_the_mean_size": 2.0, "mean_absolute_difference_in_changes_between_members_as_percent_of_their_mean_size": 7.9}, "HSE06 against r²SCAN+rVV10": {"on_each_member's_sign": {"agree": 3, "disagree": 0}, "on_each_pair's_order": {"agree": 3, "disagree": 0}, "mean_difference": 29.8, "mean_absolute_difference_as_percent_of_the_mean_size": 19.0, "mean_absolute_difference_in_changes_between_members_as_percent_of_their_mean_size": 7.1}}}, {"quantity": "the barrier on the lowest free path found, in meV per formula unit", "methods_and_checks": ["DFT, from structures that the learned potential PET-MAD proposed. Each semilocal functional has its own relaxations, and any other method is a single point on those of r²SCAN+rVV10. A barrier is its top over the starting state, so it leaves out the larger climb from any lower structure on the way. On a free path the rows of atoms needn't reverse in step, so its barrier depends on the cell's size. The main method is r²SCAN+rVV10. The other methods have only the saddle that is highest in the main one. Barriers have no measured values. The nearest checks against measurements follow, for r²SCAN+rVV10. The steepest slope of a uniform reversal's energy against its polarisation, on the route where it's least, against the coercive fields along c of (111) HfO2 films with Ce, Y or Zr: 7.7 times as large on 5 values (mark 50%). This missed our marks. Films switch by nuclei and moving walls."], "members": [{"member": "Si", "note": "No value, for a reason that its own record gives."}, {"member": "Ge", "note": "Its rows are in step at its top.", "r²SCAN+rVV10": 31.1, "r²SCAN": 28.6, "PBEsol": 32.1, "LDA": 32.5, "HSE06": 26.8}, {"member": "Sn", "r²SCAN+rVV10": 46.3, "r²SCAN": 44.7, "PBEsol": 43.8, "LDA": 42.3, "HSE06": 41.6}], "agreement": {"margin": 2.0, "all methods": {"on_each_member's_sign": {"agree": 2, "disagree": 0}, "on_each_pair's_order": {"agree": 1, "disagree": 0}}, "r²SCAN against r²SCAN+rVV10": {"on_each_member's_sign": {"agree": 2, "disagree": 0}, "on_each_pair's_order": {"agree": 1, "disagree": 0}, "mean_difference": -2.05, "mean_absolute_difference_as_percent_of_the_mean_size": 5.3, "mean_absolute_difference_in_changes_between_members_as_percent_of_their_mean_size": 5.9}, "PBEsol against r²SCAN+rVV10": {"on_each_member's_sign": {"agree": 2, "disagree": 0}, "on_each_pair's_order": {"agree": 1, "disagree": 0}, "mean_difference": -0.75, "mean_absolute_difference_as_percent_of_the_mean_size": 4.5, "mean_absolute_difference_in_changes_between_members_as_percent_of_their_mean_size": 23.0}, "LDA against r²SCAN+rVV10": {"on_each_member's_sign": {"agree": 2, "disagree": 0}, "on_each_pair's_order": {"agree": 1, "disagree": 0}, "mean_difference": -1.3, "mean_absolute_difference_as_percent_of_the_mean_size": 7.0, "mean_absolute_difference_in_changes_between_members_as_percent_of_their_mean_size": 35.5}, "HSE06 against r²SCAN+rVV10": {"on_each_member's_sign": {"agree": 2, "disagree": 0}, "on_each_pair's_order": {"agree": 1, "disagree": 0}, "mean_difference": -4.5, "mean_absolute_difference_as_percent_of_the_mean_size": 11.6, "mean_absolute_difference_in_changes_between_members_as_percent_of_their_mean_size": 2.6}}}, {"quantity": "the polarisation that reverses by the tetragonal structure, in μC/cm²", "methods_and_checks": ["DFT, from structures that the learned potential PET-MAD proposed. Each semilocal functional has its own relaxations, and any other method is a single point on those of r²SCAN+rVV10. The nearest checks against measurements follow, for r²SCAN+rVV10. The polarisation by the tetragonal route, against spontaneous ones inferred from Y-doped HfO2 films: 12% off on 3 values (mark 20%). This met our marks. That polarisation, against √3 times the remanent one of (111) HfO2 films with Ce, Y or Zr: 2.1 times as large on 5 values (mark 20%); the changes are 46% off; 2 of 2 go the right way. This missed our marks. A remanent value counts only the part of a film that is polar and switches."], "members": [{"member": "Si", "r²SCAN+rVV10": 43.2, "r²SCAN": 40.9, "PBEsol": 45.0, "LDA": 47.2}, {"member": "Ge", "r²SCAN+rVV10": 43.8, "r²SCAN": 41.2, "PBEsol": 45.3, "LDA": 47.9}, {"member": "Sn", "r²SCAN+rVV10": 48.4, "r²SCAN": 45.8, "PBEsol": 49.0, "LDA": 51.5}], "agreement": {"margin": 0.3, "all methods": {"on_each_member's_sign": {"agree": 3, "disagree": 0}, "on_each_pair's_order": {"agree": 2, "disagree": 0, "too_close_to_tell": 1}}, "r²SCAN against r²SCAN+rVV10": {"on_each_member's_sign": {"agree": 3, "disagree": 0}, "on_each_pair's_order": {"agree": 2, "disagree": 0, "too_close_to_tell": 1}, "mean_difference": -2.5, "mean_absolute_difference_as_percent_of_the_mean_size": 5.5, "mean_absolute_difference_in_changes_between_members_as_percent_of_their_mean_size": 5.8}, "PBEsol against r²SCAN+rVV10": {"on_each_member's_sign": {"agree": 3, "disagree": 0}, "on_each_pair's_order": {"agree": 2, "disagree": 0, "too_close_to_tell": 1}, "mean_difference": 1.3, "mean_absolute_difference_as_percent_of_the_mean_size": 2.9, "mean_absolute_difference_in_changes_between_members_as_percent_of_their_mean_size": 23.1}, "LDA against r²SCAN+rVV10": {"on_each_member's_sign": {"agree": 3, "disagree": 0}, "on_each_pair's_order": {"agree": 3, "disagree": 0}, "mean_difference": 3.73, "mean_absolute_difference_as_percent_of_the_mean_size": 8.3, "mean_absolute_difference_in_changes_between_members_as_percent_of_their_mean_size": 19.2}}}, {"quantity": "the polarisation that reverses across the cation planes, in μC/cm²", "methods_and_checks": ["DFT, from structures that the learned potential PET-MAD proposed. Each semilocal functional has its own relaxations, and any other method is a single point on those of r²SCAN+rVV10. The nearest checks against measurements follow, for r²SCAN+rVV10. The polarisation by the tetragonal route, against spontaneous ones inferred from Y-doped HfO2 films: 12% off on 3 values (mark 20%). This met our marks. That polarisation, against √3 times the remanent one of (111) HfO2 films with Ce, Y or Zr: 2.1 times as large on 5 values (mark 20%); the changes are 46% off; 2 of 2 go the right way. This missed our marks. A remanent value counts only the part of a film that is polar and switches."], "members": [{"member": "Si", "r²SCAN+rVV10": 83.9, "r²SCAN": 85.2, "PBEsol": 82.4, "LDA": 82.9}, {"member": "Ge", "r²SCAN+rVV10": 72.6, "r²SCAN": 74.1, "PBEsol": 71.8, "LDA": 71.5}, {"member": "Sn", "r²SCAN+rVV10": 67.6, "r²SCAN": 69.3, "PBEsol": 67.2, "LDA": 66.8}], "agreement": {"margin": 0.3, "all methods": {"on_each_member's_sign": {"agree": 3, "disagree": 0}, "on_each_pair's_order": {"agree": 3, "disagree": 0}}, "r²SCAN against r²SCAN+rVV10": {"on_each_member's_sign": {"agree": 3, "disagree": 0}, "on_each_pair's_order": {"agree": 3, "disagree": 0}, "mean_difference": 1.5, "mean_absolute_difference_as_percent_of_the_mean_size": 2.0, "mean_absolute_difference_in_changes_between_members_as_percent_of_their_mean_size": 2.5}, "PBEsol against r²SCAN+rVV10": {"on_each_member's_sign": {"agree": 3, "disagree": 0}, "on_each_pair's_order": {"agree": 3, "disagree": 0}, "mean_difference": -0.9, "mean_absolute_difference_as_percent_of_the_mean_size": 1.2, "mean_absolute_difference_in_changes_between_members_as_percent_of_their_mean_size": 6.7}, "LDA against r²SCAN+rVV10": {"on_each_member's_sign": {"agree": 3, "disagree": 0}, "on_each_pair's_order": {"agree": 3, "disagree": 0}, "mean_difference": -0.967, "mean_absolute_difference_as_percent_of_the_mean_size": 1.3, "mean_absolute_difference_in_changes_between_members_as_percent_of_their_mean_size": 1.8}}}]}